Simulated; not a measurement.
{"property": "capture of carriers at a defect's level", "host": "4H-SiC", "formula": "SiC", "space_group": "P6_3mc", "defect": "P on a site of C next to a vacancy of C", "symbol": "P_C–v_C", "level": "(+2/+1)", "lies_on": "the hexagonal site of C and the quasi-cubic site of C", "series": ["Capture at the levels of P_C–v_C in 4H-SiC", "Capture at the (+2/+1) level of P_C in 4H-SiC, alone and with a neighbouring defect", "Capture at the (+2/+1) level of v_C in 4H-SiC, alone and with a neighbouring defect"], "method": "Every value is calculated by DFT, and not measured, in our plane-wave PAW DFT code. Each is under its method's name: the screened hybrid HSE06; DD-r²SCAN, which is r²SCAN with a share of 1/ε∞ = 0.151 of unscreened exact exchange; the middle-range hybrid HISS; or plain r²SCAN, whose gap is too narrow. The cell has 160 sites, on r²SCAN's lattice, with a shifted 2×2×2 k-mesh and smooth cutoffs centred on 390 eV (HSE06, DD-r²SCAN, HISS and r²SCAN). Each charge's start came from a search of many sites, shapes and spins in r²SCAN and HSE06, on an earlier build. HSE06 relaxed those starts. To find two states that a downhill path joins, one charge's structure is then given the other charge and relaxed. Each method relaxed both states at those spins, and followed each along the line through the minima, with closed shells kept unpolarised. Lower electronic states were searched for at both minima's structures, and not at the other points. The points take a looser SCF tolerance than the default, which moved a test's energy by under 0.2 meV. Where the carrier leaves its orbital on the defect, the difference of the two curves is extended as a straight line. Levels have Kumagai and Oba's correction (Phys. Rev. B 89, 195205), and count from that method's own band edges. The ions beyond the cell are added, as a second vibration that a point charge displaces, to the relaxation energies, Huang–Rhys factors, light, barriers and cross-sections. Cross-sections follow Alkauskas, Yan and Van de Walle (Phys. Rev. B 90, 075202), on each method's anharmonic curves. All take HSE06's electron–phonon coupling with the bands within 26 meV of the edge, uncorrected for the cell's charge, and a point charge's Sommerfeld factor at HSE06's harmonic mean mass. That analysis is by our own code. There is no spin–orbit coupling, dispersion term, vibrational entropy or narrowing of the gap by vibrations.", "lab_check": {"result": "This kind missed most of the marks that were set before it was compared with measurements. Only its levels passed. The figures are HSE06's, mostly for Si, Ge and GaN, and no gate oxide or silicon nitride was checked.", "levels": "Passed in HSE06 and DD-r²SCAN, and missed in the other two. 55 of 57 were found, and missed by 0.13 eV on average (10% of the gap), and by up to 0.67. DD-r²SCAN's missed by 0.13, HISS's by 0.18 and r²SCAN's by 0.28. Differences within a host missed by 0.14 eV, which is 90% of their mean size, though those over 0.2 eV had the right sign in 93% of pairs. The only three in oxides (Ga₂O₃ and ZnO) were all about 0.4 eV too shallow (34 to 71% of their depth). HSE06's gaps of GaN and AlN are 8% too narrow, and the other hybrids' 5 to 16% too wide. Oxides' gaps may be further off.", "relaxation_energies": "Missed. 20 were too large by 0.17 eV on average (53% of the measured mean), as an offset and not a factor, and the other hybrids' were larger still. In GaN about 0.07 eV of that comes from how the measured ones are defined. Changes within a host were good to 28%, and those over 0.1 eV had the right sign in 96% of pairs. Ten phonon energies were 37% too low, largely as they leave out the ions beyond the cell.", "light": "Missed. All 16 energies were too low, by 0.45 eV on average (17%; DD-r²SCAN's missed by 12% and HISS's by 11%) and by up to 1.3 in ZnO, though changes over 0.2 eV within a host all had the right sign. Ten widths in GaN were within 11% on average, but their order was unreliable.", "cross_sections": "Missed badly. 30 of 44 got a value. The 16 that release under three times their relaxation energy were off by a median factor of 10, and by up to 10⁵. The other 14 were off by a median factor of about 6,000, and by up to 10¹⁰ or more, nearly all too low, as were all 7 at attractive centres.", "barriers": "Missed. The cross-sections' own had a value for only 11, which missed by 0.02 eV on average, or as much as their size. Of the 16 classical barriers on the curves, 8 were under 0.1 eV, and the rest were 0.12 to 2.3 eV. So a high barrier or a small cross-section here doesn't show that the real capture is slow."}, "known_error": "A random sample, of 69 levels of 25 defects, was repeated in HSE06 in a cell about twice as large, at one k-point. In gaps over 2 eV the levels moved by 0.3% of the gap on average, the relaxation energies by 1.5% of their mean and the barriers by 5% of theirs. In narrower gaps those were 1.3%, 7% and 27%, the last mostly in a few cases. Cross-sections typically moved under twofold, but at worst by over 10⁵ (in Ge). By the later, fuller set of those repeats, about one in nine distances between the minima, and one in seven Huang–Rhys factors, moved by 10% or more. Searching 26 crossings in all coordinates changed their barriers by about 20% of their mean, and lowered 5 by over 0.1 eV. In a small cell, VASP's HSE06 repeated 172 sums of the two relaxation energies to 0.3% of their mean in the wider gaps, and to 0.5% in the narrower. In one more it ended in another electronic state, and was 55% higher. A barrier that rests on an extended curve is rough. Searching 61 defects again, with three times the random moves, found a lower state at 7 of their 183 stable charges (4%).", "definitions": "Q is the mass-weighted distance along the straight line from the higher charge's minimum (x = 0) to the lower's (x = 1). A charge's relaxation energy is its energy at the other's structure above its own minimum. Its phonon energy is from the cell's curvature along Q about that minimum, and its Huang–Rhys factor counts the phonons in its relaxation. A barrier on the curves is the least classical energy at which the two states meet, with the carrier at its band's edge. Tunnelling or a crossing off the line can make a real activation energy far lower, and a repulsive centre's field adds to it. Marcus's is (released − λ)²/4λ, for the mean relaxation energy λ, where the two are within twofold. A capture is inverted if it releases more than the final charge's relaxation energy. Light's energies are vertical ones, between the level and that band's edge. They're given where they lie in the gap and both charges keep the carrier on the defect, and don't show that it glows. A width is at half height, for a Gaussian. It takes one vibration along the line for all those in the cell, and so is narrower than they would give wherever soft and stiff ones both take part. A cross-section is for direct capture by many phonons alone, into one final structure, and is the coefficient over √(3kT/m), with the density-of-states mass. It leaves out capture through excited or hydrogen-like states, other vibrations, Auger capture and light, so a real one can be far larger. The carrier is taken to be in its band, though many oxides trap holes by themselves. A host's atom between the sites, with an empty site beside it, has sometimes just swung aside by about 1 Å, with its bonds whole. A small v is a vacancy.", "notes_with_values_in_HSE06_unless_they_name_another_method": ["Some of these results are doubtful; see the notes after them."], "band_gap_eV": {"HSE06": 3.14, "DD-r²SCAN": 3.5, "HISS": 3.68, "r²SCAN": 2.61}, "level_above_valence_band_eV": {"HSE06": 0.96, "DD-r²SCAN": 1.18, "HISS": 1.28, "r²SCAN": 0.67}, "distance_between_the_minima_u½Å": {"HSE06": 1.71, "DD-r²SCAN": 1.7, "HISS": 1.79, "r²SCAN": 1.64}, "longest_move_of_an_atom_Å": {"HSE06": 0.18, "DD-r²SCAN": 0.18, "HISS": 0.19, "r²SCAN": 0.17}, "part_of_each_relaxation_energy_from_ions_beyond_the_cell_eV": 0.09, "states": [{"charge": 2, "net_spin_μB": 1, "structure_in_HSE06": "One P lies on a 4-fold site of C, with 4 Si at 2.15 to 2.22 Å. A 4-fold site of C is empty, 2.93 Å from the P.", "relaxation_energy_eV": {"HSE06": 0.6, "DD-r²SCAN": 0.63, "HISS": 0.7, "r²SCAN": 0.55}, "phonon_energy_meV": {"HSE06": 38, "DD-r²SCAN": 40, "HISS": 40, "r²SCAN": 39}, "Huang_Rhys_factor": {"HSE06": 14.0, "DD-r²SCAN": 14.0, "HISS": 16.0, "r²SCAN": 13.0}}, {"charge": 1, "net_spin_μB": 0, "structure_in_HSE06": "A 4-fold site of C is empty, 2.88 Å from the P. Of the host's other atoms, these have drawn together: Si–Si from 3.08 to 2.50 Å.", "relaxation_energy_eV": {"HSE06": 0.59, "DD-r²SCAN": 0.61, "HISS": 0.67, "r²SCAN": 0.55}, "phonon_energy_meV": {"HSE06": 40, "DD-r²SCAN": 41, "HISS": 41, "r²SCAN": 40}, "Huang_Rhys_factor": {"HSE06": 13.0, "DD-r²SCAN": 13.0, "HISS": 15.0, "r²SCAN": 12.0}}], "electron_capture": {"reaction": "P_C–v_C(+2) + e⁻ → P_C–v_C(+1)", "centre": "attractive", "energy_released_eV": {"HSE06": 2.18, "DD-r²SCAN": 2.32, "HISS": 2.4, "r²SCAN": 1.93}, "barrier_rests_on_an_extended_curve_in": "HSE06, DD-r²SCAN, HISS and r²SCAN", "Marcus's_barrier_eV": {"HSE06": 1.05, "DD-r²SCAN": 1.17, "HISS": 1.07, "r²SCAN": 0.86}, "emitted_light_eV": {"HSE06": 1.58, "DD-r²SCAN": 1.71, "HISS": 1.73, "r²SCAN": 1.38}, "its_width_at_0_K_eV": {"HSE06": 0.39, "DD-r²SCAN": 0.4, "HISS": 0.41, "r²SCAN": 0.38}, "absorbed_light_that_frees_the_carrier_eV": {"HSE06": 2.78, "DD-r²SCAN": 2.95, "HISS": 3.1, "r²SCAN": 2.49}, "doubts_on_the_cross_section": "In HSE06 the capture releases over three times its relaxation energy, where one vibration gives far too little, and other routes usually take over. An attractive centre often captures much faster through its hydrogen-like states.", "direct_multiphonon_cross_section_at_300_K_cm²": {"HSE06": 1.9e-22, "DD-r²SCAN": 1.6e-23, "HISS": 1.9e-23, "r²SCAN": 6.7e-21}, "its_range_among_the_hybrids_in_decades": 1.1, "in_HSE06": {"coupling_eV_per_u½Å": 0.039, "coupling_taken_at": "P_C–v_C(+1)", "Sommerfeld_factor_at_300_K": 19.0, "coefficient_at_300_K_cm³_per_s": 3.8e-15, "cross_section_cm²": {"150 K": 8.6e-23, "450 K": 7.2e-22}, "its_activation_energy_near_300_K_eV": 0.06}}, "hole_capture": {"reaction": "P_C–v_C(+1) + h⁺ → P_C–v_C(+2)", "centre": "repulsive", "energy_released_eV": {"HSE06": 0.96, "DD-r²SCAN": 1.18, "HISS": 1.28, "r²SCAN": 0.67}, "barrier_on_the_curves_eV": {"HSE06": 0.07, "r²SCAN": 0.01}, "Marcus's_barrier_eV": {"HSE06": 0.06, "DD-r²SCAN": 0.13, "HISS": 0.13, "r²SCAN": 0.01}, "emitted_light_eV": {"HSE06": 0.36, "DD-r²SCAN": 0.55, "HISS": 0.58, "r²SCAN": 0.12}, "its_width_at_0_K_eV": {"DD-r²SCAN": 0.41, "HISS": 0.43}, "absorbed_light_that_frees_the_carrier_eV": {"HSE06": 1.56, "DD-r²SCAN": 1.79, "HISS": 1.95, "r²SCAN": 1.23}, "direct_multiphonon_cross_section_at_300_K_cm²": {"HSE06": 1.7e-17, "DD-r²SCAN": 3.4e-18, "HISS": 3.5e-18, "r²SCAN": 5.7e-17}, "its_range_among_the_hybrids_in_decades": 0.7, "in_HSE06": {"coupling_eV_per_u½Å": 0.048, "coupling_taken_at": "P_C–v_C(+2)", "Sommerfeld_factor_at_300_K": 0.0028, "coefficient_at_300_K_cm³_per_s": 1.6e-10, "cross_section_cm²": {"150 K": 2.3e-18, "450 K": 4.8e-17}, "its_activation_energy_near_300_K_eV": 0.07}}, "agreement_between_methods": {"the_level_lies": {"in the gap's lower half": "HSE06, DD-r²SCAN, HISS and r²SCAN"}, "the_lower_barrier_on_the_curves_is": {"the hole's": "HSE06, DD-r²SCAN, HISS and r²SCAN"}, "the_electron's_capture_is": {"inverted": "HSE06, DD-r²SCAN, HISS and r²SCAN"}, "the_hole's_capture_is": {"inverted": "HSE06, DD-r²SCAN, HISS and r²SCAN"}, "range_of_λ_among_the_hybrids_as_percent_of_its_mean": 14}, "atoms_in_HSE06": {"orbital_that_takes_the_carrier": "By Löwdin's projections at x = 0.5 and one k-point, which can make like atoms differ, it has 18% on Si4 (mostly p), 18% on Si3 (mostly p), 11% on Si1 (mostly p) and 8% on Si2 (mostly p), and 6% on the half of the atoms that is furthest from the defect.", "bonds_and_near_distances_that_change_most_Å_from_+2_to_+1": ["Si3–Si4 3.183 → 2.819", "Si2–Si1 2.641 → 2.497", "Si3–C2 1.879 → 1.968", "Si4–C3 1.880 → 1.968", "Si3–Si2 3.300 → 3.219", "Si2–Si4 3.305 → 3.224", "Si2–C1 1.904 → 1.955", "Si1–P1 2.217 → 2.253", "Si8–C4 1.903 → 1.877"], "shortest_distances_between_a_vacancy's_neighbours_Å": ["Si–Si 2.64 → 2.50 (3.08 in the perfect crystal)", "Si–Si 3.18 → 2.82 (3.08 in the perfect crystal)", "Si–Si 3.18 → 3.13 (3.08 in the perfect crystal)", "Si–Si 3.19 → 3.13 (3.08 in the perfect crystal)", "Si–Si 3.30 → 3.22 (3.08 in the perfect crystal)", "Si–Si 3.30 → 3.22 (3.08 in the perfect crystal)"], "columns": "atom | place at x = 0, in Å from the defect's middle | move to x = 1, in Å | moments at x = 0 and 1, in μB | Bader charges likewise", "nearest_atoms": ["P1 | -0.74 -0.43 1.19 | 0.02 0.01 -0.05 | 0.01 0.00 | -2.04 -2.03", "Si1 | -0.74 -0.43 -1.03 | -0.01 -0.01 -0.08 | 0.12 0.00 | 1.89 1.83", "Si3 | 0.80 2.30 -0.48 | 0.10 -0.16 0.01 | 0.15 0.00 | 2.32 2.09", "Si4 | 2.40 -0.46 -0.48 | -0.09 0.16 0.01 | 0.16 0.00 | 2.32 2.09", "Si5 | 0.96 0.55 2.07 | 0.00 0.00 0.01 | 0.01 0.00 | 2.81 2.81", "Si6 | -2.51 0.54 2.02 | 0.02 -0.01 -0.01 | 0.00 0.00 | 2.80 2.79", "Si7 | -0.79 -2.44 2.02 | 0.00 0.02 -0.01 | 0.00 0.00 | 2.80 2.79", "C1 | 2.22 1.28 -3.63 | -0.03 -0.02 0.02 | 0.00 0.00 | -2.79 -2.77", "C2 | -0.77 3.05 -1.18 | 0.04 -0.05 0.01 | 0.00 0.00 | -2.81 -2.76", "C3 | 2.26 -2.19 -1.18 | -0.02 0.06 0.01 | 0.01 0.00 | -2.81 -2.76", "C4 | 2.31 3.10 -1.18 | 0.02 0.01 0.01 | 0.03 0.00 | -2.84 -2.86", "Si8 | 2.29 4.89 -0.55 | 0.00 -0.01 0.00 | 0.01 0.00 | 2.85 2.86"]}, "curves_in_HSE06": {"columns": "x | Q in u½Å | the cell's energy in eV above its own minimum, of P_C–v_C(+2) | of P_C–v_C(+1). Brackets mark a point that the curve leaves out, as one charge's electrons are changing their state there or before it, and a dash one that wasn't obtained.", "points": ["-2.35 | -4.02 | 2.592 | –", "-1.67 | -2.86 | 1.378 | (2.915)", "-1.08 | -1.85 | 0.595 | 1.923", "-0.52 | -0.89 | 0.139 | 1.099", "0.00 | 0.00 | 0.000 | 0.504", "0.25 | 0.43 | 0.032 | 0.292", "0.50 | 0.85 | 0.128 | 0.134", "0.75 | 1.28 | 0.288 | 0.035", "1.00 | 1.71 | 0.511 | 0.000", "1.51 | 2.58 | 1.146 | 0.159", "1.97 | 3.37 | (1.925) | 0.632", "2.41 | 4.11 | (2.859) | 1.442", "2.82 | 4.81 | – | 2.656"]}, "host_crystal": {"primitive_cell_Å": ["3.0779 0.0000 0.0000", "-1.5390 2.6655 0.0000", "0.0000 0.0000 10.0772"], "supercell_matrix": [[0, 4, 0], [2, -1, -1], [-5, -2, 0]], "nearest_image_Å": 12.3, "means_over_directions_in_r²SCAN": {"optical_permittivity": 6.64, "static_permittivity": 10.0, "mean_longitudinal_optical_phonon_meV": 121}, "masses_of_one_band_and_valley_in_HSE06": {"electron": {"density_of_states": 0.35, "harmonic_mean": 0.34}, "hole": {"density_of_states": 1.6, "harmonic_mean": 0.68}}}, "notes_on_the_results": {"notes_with_values_in_HSE06_unless_they_name_another_method": ["This P_C–v_C(+2) lies 0.03 eV above the lowest that was found at that charge, which lies on the quasi-cubic site of C and the quasi-cubic site of C. The level between the two charges' lowest states, which needs a change of site, is at 0.99 eV from the valence band's edge."]}, "run_times": ["HSE06 relaxation and search for lower electronic states in our DFT code, 3 runs (159 atoms): 23 to 27 s each on one H100.", "HSE06 in our DFT code: both charges' relaxations, the points of both curves, and the searches for lower electronic states (159 atoms): 150 s on one H100.", "HSE06 relaxation of the perfect supercell, and band edges in the primitive cell, in our DFT code (160 atoms): 12 s on one H200.", "HSE06 electron–phonon couplings with the band edges in our DFT code (159 atoms): 100 s on one H100.", "DD-r²SCAN in our DFT code: both charges' relaxations, the points of both curves, and the searches for lower electronic states (159 atoms): 264 s on one H100.", "DD-r²SCAN relaxation of the perfect supercell, and band edges in the primitive cell, in our DFT code (160 atoms): 15 s on one H100.", "HISS in our DFT code: both charges' relaxations, the points of both curves, and the searches for lower electronic states (159 atoms): 273 s on one H100.", "HISS relaxation of the perfect supercell, and band edges in the primitive cell, in our DFT code (160 atoms): 33 s on one H200.", "r²SCAN in our DFT code: both charges' relaxations, the points of both curves, and the searches for lower electronic states (159 atoms): 1,168 s on 32 vCPUs (Intel Xeon 6975P-C).", "r²SCAN relaxation of the perfect supercell, and band edges in the primitive cell, in our DFT code (160 atoms): 17 s on 32 vCPUs (AMD EPYC)."]}